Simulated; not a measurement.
{"material": "amorphous Ge₂₀Sb₁₄Se₆₆", "nominal_atomic_percent": {"Ge": 20.0, "Sb": 14.0, "Se": 66.0}, "how_its_cells_were_made": "A learned potential (a NEP) cooled 6 melts of about 100 atoms (starting temperature 1200 K) at 0.7 K/ps, under 0.3 GPa, and another, PET-MAD, annealed them. VASP, in r²SCAN+rVV10 without spin, then relaxed each glass's atoms and volume at 0 K. The melts were cooled under a load, which was chosen to bring six trial glasses near their measured densities. So fast a quench leaves more disorder than a real glass has, and the composition may really crystallise or unmix.", "cell": "Number 1 of 6. One cell's values scatter about the glass's.", "atoms_in_the_cell": {"Ge": 20, "Sb": 14, "Se": 66}, "structure": {"method": "A learned potential's quench, last relaxed in r²SCAN+rVV10 by our DFT code.", "cubic_cell_side_angstrom": 14.749, "positions_angstrom": {"Ge": [[0.29, 13.42, 7.43], [12.55, 11.01, 6.6], [13.18, 4.66, 2.48], [5.81, 8.8, 6.79], [2.92, 7.45, 4.44], [8.82, 4.39, 10.99], [6.51, 1.69, 12.29], [9.7, 0.56, 2.4], [13.67, 8.26, 8.35], [13.05, 5.79, 14.38], [4.82, 2.04, 4.7], [11.76, 14.33, 5.38], [1.13, 10.3, 5.79], [2.79, 7.86, 11.94], [13.96, 13.54, 14.08], [6.15, 11.14, 9.83], [5.59, 5.42, 3.68], [7.45, 14.47, 0.41], [10.93, 2.47, 9.49], [8.05, 3.28, 4.23]], "Sb": [[9.95, 7.2, 1.43], [6.53, 14.69, 9.47], [0.31, 1.98, 14.2], [0.17, 4.44, 5.69], [1.96, 10.49, 13.79], [4.2, 4.84, 11.23], [2.77, 14.31, 3.6], [4.53, 12.52, 0.33], [8.84, 10.92, 2.65], [6.54, 7.36, 9.98], [9.45, 10.43, 10.41], [12.43, 6.53, 10.99], [13.99, 0.77, 10.45], [12.43, 10.8, 12.9]], "Se": [[8.04, 11.12, 5.16], [2.85, 10.16, 11.36], [13.87, 10.76, 4.66], [7.16, 3.95, 12.66], [6.72, 3.82, 2.33], [4.19, 9.97, 0.26], [4.05, 6.73, 2.46], [5.79, 4.98, 9.19], [4.73, 12.68, 2.94], [7.82, 7.99, 7.72], [8.11, 11.95, 8.73], [14.38, 2.98, 3.61], [3.6, 0.42, 5.92], [1.14, 1.98, 11.75], [14.08, 14.7, 5.66], [11.7, 8.9, 7.19], [4.61, 9.82, 8.59], [2.19, 12.28, 6.55], [10.68, 12.33, 6.13], [7.02, 12.29, 14.39], [6.95, 9.23, 2.13], [2.3, 6.39, 10.19], [9.63, 0.57, 14.75], [11.63, 5.72, 3.89], [11.69, 14.13, 3.01], [13.21, 2.75, 8.87], [1.11, 8.82, 7.64], [10.77, 3.24, 11.77], [10.2, 2.59, 3.51], [12.72, 11.94, 0.52], [8.28, 5.12, 5.73], [12.51, 5.34, 6.09], [10.46, 0.23, 8.68], [14.33, 12.41, 12.02], [1.3, 0.03, 9.04], [14.61, 6.2, 1.37], [8.22, 0.32, 11.43], [14.18, 5.27, 12.39], [11.48, 7.54, 14.0], [2.6, 9.76, 4.0], [5.81, 10.34, 4.97], [13.58, 11.93, 8.53], [4.83, 6.9, 12.76], [1.19, 8.03, 13.7], [8.84, 6.74, 11.19], [7.18, 9.97, 11.63], [10.36, 12.18, 12.09], [8.02, 8.43, 0.18], [1.22, 14.37, 0.26], [12.77, 0.84, 13.82], [7.54, 14.43, 2.78], [10.36, 1.19, 6.48], [5.67, 1.15, 14.45], [13.6, 8.9, 10.65], [3.92, 1.65, 2.54], [7.02, 1.54, 5.47], [8.99, 3.67, 8.73], [11.92, 3.92, 0.6], [7.46, 6.8, 4.3], [13.62, 5.92, 8.71], [4.06, 7.13, 6.51], [4.83, 1.61, 10.64], [4.44, 4.27, 5.44], [0.67, 6.73, 4.54], [4.91, 12.99, 10.54], [10.73, 9.13, 2.93]]}}, "density": {"method": "The volume that VASP's r²SCAN+rVV10 gave after the learned potential's quench.", "known_error": "It was about 4% under the measured density in 32 chalcogenide glasses and films.", "g_per_cm3": 4.33}, "thermal_conductivity": {"method": "Calculated by the harmonic theory of Allen and Feldman, in r²SCAN+rVV10 without spin, by our plane-wave PAW DFT code. That relaxed the cell's atoms again at its volume, to 0.003 eV/Å, and found its force constants by perturbation theory, at 300 eV and Γ. They were interpolated to 4×4×4 wavevectors, with the long-ranged forces of the Born charges. A mode's diffusivity sums its couplings to the others by the heat flux, and we gave that sum's delta function a Gaussian's standard deviation of 0.37 meV, which is four spacings of the lower half of the modes. The modes have Bose–Einstein statistics, and the structure is frozen at every temperature. Anharmonicity, the long free paths of sound waves, any electrons' heat and a film's interfaces are left out.", "known_error": "It usually reads low, and it failed its check on changes. For about 35 chalcogenide glasses and films at room temperature, it gave a median of about 0.75 of the measured value, and 0.6 to 1.15 for eight in ten. Most bulk selenides read about 0.7, as did Ge₂Sb₂Te₅, the best-measured film, while one laboratory's films and two Te-rich glasses mostly read high. It followed the changes among bulk Ge–Ga–Se glasses, but among like tellurides it did worse than assuming none. Other temperatures are unchecked, and many such glasses soften or crystallise below 600 K.", "cautions": ["Some of these results are doubtful; see the notes after them."], "at_300_k_w_per_m_k": 0.129, "along_x_y_and_z_at_300_k_w_per_m_k": [0.106, 0.156, 0.125], "by_temperature_w_per_m_k": {"100 K": 0.115, "150 K": 0.123, "200 K": 0.126, "250 K": 0.128, "300 K": 0.129, "400 K": 0.13, "500 K": 0.131, "600 K": 0.131}, "notes_on_the_results": {"cautions": ["In this cell, some interpolated modes away from Γ are imaginary, and are left out."]}}, "dielectric_response": {"method": "Perturbation theory in r²SCAN+rVV10 by our DFT code, on one shifted k-point, with the ions' part from the harmonic modes at Γ. One soft mode can dominate that part in a cell.", "known_error": "These weren't checked against measurements, and defect levels in a quenched cell's gap can inflate them. In 99 chalcogenide cells the electronic constant was a median 6% above that of a method in VASP, and the static one 9%.", "electronic_dielectric_constant": 6.7, "static_dielectric_constant": 9.69, "mean_born_charges_e": {"Ge": 2.4, "Sb": 2.34, "Se": -1.22}}, "run_times": ["r²SCAN+rVV10 relaxation, perturbation theory with a field and Allen–Feldman sums in our DFT code (100 atoms): 1,204 s on 16 vCPUs (AMD EPYC)."]}